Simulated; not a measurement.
{"formula": "Y6PtZn5", "space_group": "Cmmm", "property": "Bader charges", "method": {"name": "r²SCAN, with Bader's analysis of the density", "program": "our DFT code", "known_error": "In our tests on over 100 crystals, our DFT code's and VASP's mean charges of an element differed by 0.01 e in the median, and by about 0.3 e at most, in perchlorates, where our DFT code's match a calculation with all the electrons."}, "notes": ["Sites are numbered by element in the order of the structure's list, and are given only where an element's atoms differ by 0.05 e or more.", "A Bader charge is not an oxidation state: in a salt it's usually smaller, and in an alloy it also counts how the atoms share the space.", "Our own script averages the atoms' charges, and gives any maximum of the density on a bond between two like atoms of a non-metal or metalloid to those atoms.", "Electrons between the atoms, as in an electride, count as an atom's unless the density has a maximum there.", "The values leave out spin–orbit coupling."], "structure": {"cell": {"a": 5.015, "b": 15.05, "c": 7.083}, "sites": [["Y", "4k", 0, 0, 0.2435], ["Y", "8n", 0, 0.3367, 0.2476], ["Pt", "2b", 0.5, 0, 0], ["Zn", "2c", 0.5, 0, 0.5], ["Zn", "4i", 0, 0.1744, 0], ["Zn", "4j", 0, 0.1687, 0.5]], "relaxed_in": "r²SCAN", "starting_structure": "a calculated one from the Alexandria database"}, "values": {"mean_charges_e": {"Y": 1.54, "Pt": -2.39, "Zn": -1.37}, "charges_of_unlike_sites_e": {"Zn1": -1.34, "Zn2": -1.31, "Zn3": -1.43}, "mean_basin_volumes_Å3": {"Y": 16.9, "Pt": 33.3, "Zn": 26.5}}, "ground_state": {"method": "r²SCAN", "program": "our DFT code", "energy_above_hull_meV_per_atom": 4, "magnetic_order": "none"}, "run_times": {"this_property": ["Our DFT code, r²SCAN single point with Bader charges (12 atoms, 320 k-points): 49 s on 4 vCPUs (AMD EPYC)."]}}